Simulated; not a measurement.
{"formula": "NiSb2", "space_group": "Pnnm", "property": "orbital make-up of the electronic states", "method": {"name": "r²SCAN, with Löwdin's projections of the states", "program": "our DFT code", "known_error": "In our tests on 61 crystals, our DFT code and VASP agreed within 0.05 eV on a centre and 1 point on a share nine times in ten, but another choice of orbitals often changes a share by 10 to 60% of itself, and typically moves a centre by 0.1 eV, or by 0.3 for an early metal's d and 0.7 for a metal's p."}, "notes": ["Our DFT code projects the states on free atoms' orbitals, made orthogonal by Löwdin's method, and our own script averages over energy, so counts and shares are approximate.", "A shell's centre is the mean energy of the middle 80% of its filled states, over all its element's atoms, and its marks are the means around their 10% and 90% points. Its count includes its share of the bonds, so a formally empty shell has one too.", "Energies are from the Fermi level, and states are counted down to −12 eV, or −17 for Sb 5s and Sb 5p. A shell may have gaps between its marks, so its centre is a mean and needn't be a level. Weight in a distant band can pull a mark far out, and the centre too.", "Densities of states are of both spins, and are converged to about 5%, except beside narrow peaks and in dips. Those at the Fermi level are averaged over about 0.1 eV, so beside a steep edge they take in its tail.", "The rest of the states lies in shells that aren't named, such as most elements' outer s, or in no orbital, as between the atoms. Most metals' empty p shells aren't projected on, so their neighbours' counts and shares take in part of that weight.", "These states are calculated without spin–orbit coupling, which would split Sb 5p."], "structure": {"cell": {"a": 5.162, "b": 6.317, "c": 3.887}, "sites": [["Ni", "2a", 0, 0, 0], ["Sb", "4g", 0.2208, 0.3594, 0]], "relaxed_in": "r²SCAN", "starting_structure": "a measured one from the Crystallography Open Database"}, "values": {"filled_shells": {"Ni 3d": {"electrons_per_atom": 8.9, "centre_eV": -2.52, "lower_mark_eV": -3.8, "upper_mark_eV": -1.6}, "Sb 5s": {"electrons_per_atom": 1.8, "centre_eV": -9.49, "lower_mark_eV": -11.8, "upper_mark_eV": -4.6}, "Sb 5p": {"electrons_per_atom": 3.3, "centre_eV": -3.39, "lower_mark_eV": -7.3, "upper_mark_eV": -1.0}}, "states_at_the_fermi_level_per_eV_per_atom": 0.42, "mean_states_per_eV_per_atom_in_ranges_from_the_fermi_level": {"−1.5 to 0 eV": 0.46, "−0.3 to 0 eV": 0.36, "0 to 0.3 eV": 0.4, "0 to 1.5 eV": 0.44}, "shares_at_the_fermi_level_percent": {"Sb 5p": 52, "Ni 3d": 33, "Sb 5s": 10, "the rest": 5}, "states_at_the_fermi_level_per_eV_per_atom_of_its_element": {"Ni 3d": 0.42, "Sb 5s": 0.065, "Sb 5p": 0.32}}, "ground_state": {"method": "r²SCAN", "program": "our DFT code", "energy_above_hull_meV_per_atom": 0, "magnetic_order": "none"}, "notes_on_the_results": {"notes": ["Within 1.5 eV of the Fermi level the density of states, per eV and atom and averaged over about 0.1 eV, is highest (0.95) at the lower end of that range. Within 1.5 eV of the Fermi level it is lowest (0.25) at −0.50 eV."]}, "run_times": {"this_property": ["Our DFT code, r²SCAN single point with density of states (6 atoms, 378 k-points, 2,431-point k-mesh for the density of states): 10 s on 16 vCPUs (AMD EPYC)."]}}